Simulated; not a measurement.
{"formula": "FeIrSb6", "space_group": "C2/m", "property": "orbital make-up of the electronic states", "method": {"name": "r²SCAN+rVV10, with Löwdin's projections of the states", "program": "our DFT code", "known_error": "In our tests on 61 crystals, our DFT code and VASP agreed within 0.05 eV on a centre and 1 point on a share nine times in ten, but another choice of orbitals often changes a share by 10 to 60% of itself, and typically moves a centre by 0.1 eV, or by 0.3 for an early metal's d and 0.7 for a metal's p."}, "notes": ["Our DFT code projects the states on free atoms' orbitals, made orthogonal by Löwdin's method, and our own script averages over energy, so counts and shares are approximate.", "A shell's centre is the mean energy of the middle 80% of its filled states, over all its element's atoms, and its marks are the means around their 10% and 90% points. Its count includes its share of the bonds, so a formally empty shell has one too.", "Energies are from the Fermi level, and states are counted down to −12 eV, or −17 for Sb 5s and Sb 5p. A shell may have gaps between its marks, so its centre is a mean and needn't be a level. Weight in a distant band can pull a mark far out, and the centre too.", "Densities of states are of both spins, and are converged to about 5%, except beside narrow peaks and in dips. Those at the Fermi level are averaged over about 0.1 eV, so beside a steep edge they take in its tail.", "The rest of the states lies in shells that aren't named, such as most elements' outer s, or in no orbital, as between the atoms. Most metals' empty p shells aren't projected on, so their neighbours' counts and shares take in part of that weight.", "These states are calculated without spin–orbit coupling, which would split Ir 5d and Sb 5p.", "The remaining notes are on the crystal's structure and ground state.", "r²SCAN puts the magnetic metals Cr, Fe and Co too low in energy beside many of their compounds, so one that has been made can seem unstable, most of all where that element is among its competing phases.", "r²SCAN+rVV10 can give a metal moments that are too large, or that the real one lacks, and can choose the wrong order."], "caution": "The crystal's structure or ground state is in some doubt; see the notes after the results.", "values": {"filled_shells": {"Fe 3d": {"electrons_per_atom": 7.0, "centre_eV": -1.82, "lower_mark_eV": -3.5, "upper_mark_eV": -0.4}, "Ir 5d": {"electrons_per_atom": 8.2, "centre_eV": -2.99, "lower_mark_eV": -5.3, "upper_mark_eV": -1.4}, "Sb 5s": {"electrons_per_atom": 1.7, "centre_eV": -9.31, "lower_mark_eV": -11.6, "upper_mark_eV": -4.9}, "Sb 5p": {"electrons_per_atom": 3.3, "centre_eV": -3.1, "lower_mark_eV": -7.2, "upper_mark_eV": -0.8}}, "states_at_the_fermi_level_per_eV_per_atom": 0.028, "mean_states_per_eV_per_atom_in_ranges_from_the_fermi_level": {"−1.5 to 0 eV": 0.76, "−0.3 to 0 eV": 0.3, "0 to 0.3 eV": 0.061, "0 to 1.5 eV": 0.27}, "shares_at_the_fermi_level_percent": {"Sb 5p": 45, "Fe 3d": 39, "Ir 5d": 5, "Sb 5s": 5, "the rest": 5}, "states_at_the_fermi_level_per_eV_per_atom_of_its_element": {"Fe 3d": 0.088, "Ir 5d": 0.012, "Sb 5s": 0.002, "Sb 5p": 0.017}}, "structure": {"cell": {"a": 13.081, "b": 9.226, "c": 9.222, "beta": 135.16}, "sites": [["Fe", "4e", 0.25, 0.25, 0], ["Ir", "4f", 0.25, 0.25, 0.5], ["Sb", "4i", 0.1511, 0, 0.3131], ["Sb", "4i", 0.1594, 0, 0.999], ["Sb", "8j", 0.0038, 0.3387, 0.6595], ["Sb", "8j", 0.1613, 0.3446, 0.1566]], "relaxed_in": "r²SCAN+rVV10", "starting_structure": "a calculated one from the Alexandria database"}, "ground_state": {"method": "r²SCAN+rVV10", "program": "our DFT code", "energy_above_hull_meV_per_atom": 26, "magnetic_order": "antiferromagnetic"}, "notes_on_the_results": {"notes": ["Within 1.5 eV of the Fermi level the density of states, per eV and atom and averaged over about 0.1 eV, is highest (1.32) at −1.40 eV. Within 1.5 eV of the Fermi level it is lowest (0.024) at +0.05 eV.", "The remaining notes are on the crystal's structure and ground state.", "The ground state's bands, in r²SCAN+rVV10, touch or overlap only slightly, and that functional can close a real gap."]}, "run_times": {"this_property": ["Our DFT code, r²SCAN+rVV10 single point with density of states (32 atoms, 4×4×4 k-mesh, 7×7×7 k-mesh for the density of states, spin-polarised): 6.3 min on 16 vCPUs (AMD EPYC)."]}}